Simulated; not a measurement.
{"formula": "SrTiSn3", "space_group": "P6_3/mmc", "property": "Bader charges", "method": {"name": "r²SCAN, with Bader's analysis of the density", "program": "our DFT code", "known_error": "In our tests on over 100 crystals, our DFT code's and VASP's mean charges of an element differed by 0.01 e in the median, and by about 0.3 e at most, in perchlorates, where our DFT code's match a calculation with all the electrons."}, "notes": ["A Bader charge is not an oxidation state: in a salt it's usually smaller, and in an alloy it also counts how the atoms share the space.", "Our own script averages the atoms' charges, and gives any maximum of the density on a bond between two like atoms of a non-metal or metalloid to those atoms.", "Electrons between the atoms, as in an electride, count as an atom's unless the density has a maximum there.", "The values leave out spin–orbit coupling."], "caution": "The crystal's structure or ground state is in some doubt; see the notes after the results.", "structure": {"cell": {"a": 6.947, "c": 6.352}, "sites": [["Sr", "2c", "1/3", "2/3", 0.25], ["Ti", "2a", 0, 0, 0], ["Sn", "6h", 0.808, 0.616, 0.25]], "relaxed_in": "r²SCAN", "starting_structure": "a calculated one from the Alexandria database"}, "values": {"mean_charges_e": {"Sr": 1.37, "Ti": 1.08, "Sn": -0.82}, "mean_basin_volumes_Å3": {"Sr": 20.1, "Ti": 12.9, "Sn": 33.2}}, "ground_state": {"method": "r²SCAN", "program": "our DFT code", "energy_above_hull_meV_per_atom": 61, "magnetic_order": "antiferromagnetic", "kind_of_order_is_decided_in_this_method": false}, "repeats": [{"of": "Bader's analysis", "report": ["The program critic2 divided VASP's r²SCAN density of our DFT code's structure among the atoms by Bader's method.", "Bader charges, in e, as each element's mean: Sr +1.37, Ti +1.04 and Sn −0.80."]}], "notes_on_the_results": {"notes": ["The remaining notes are on the crystal's structure and ground state.", "The magnetic order is undecided, since the lowest states are too close to rank with confidence. Only some starts reach its moments, and DFT often gives such a metal moments that the real one lacks, so this one's may not be real."]}, "run_times": {"this_property": ["Our DFT code, r²SCAN single point with Bader charges (20 atoms, 192 k-points, spin-polarised): 1.9 min on 16 vCPUs (AMD EPYC)."]}}